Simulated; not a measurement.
{"formula": "Sr2IrNbO6", "space_group": "Fm-3m", "property": "orbital make-up of the electronic states", "method": {"name": "r²SCAN, with Löwdin's projections of the states", "program": "our DFT code", "known_error": "In our tests on 61 crystals, our DFT code and VASP agreed within 0.05 eV on a centre and 1 point on a share nine times in ten, but another choice of orbitals often changes a share by 10 to 60% of itself, and typically moves a centre by 0.1 eV, or by 0.3 for an early metal's d and 0.7 for a metal's p."}, "notes": ["Our DFT code projects the states on free atoms' orbitals, made orthogonal by Löwdin's method, and our own script averages over energy, so counts and shares are approximate.", "A shell's centre is the mean energy of the middle 80% of its filled states, over all its element's atoms, and its marks are the means around their 10% and 90% points. Its count includes its share of the bonds, so a formally empty shell has one too.", "What a shell has below the lowest energy that is counted, as in the 2s bands of N, O and F, is left out, so its count can be short.", "Energies are from the valence-band top, and states are counted down to −12 eV. A shell may have gaps between its marks, so its centre is a mean and needn't be a level. Weight in a distant band can pull a mark far out, and the centre too.", "The shares of the highest filled and the lowest empty state are means over any states that are degenerate with them. Those within 0.3 eV can differ, since a flatter band nearby can outweigh that state.", "The rest of the states lies in shells that aren't named, such as most elements' outer s, or in no orbital, as between the atoms. Most metals' empty p shells aren't projected on, so their neighbours' counts and shares take in part of that weight.", "The empty d shell of Sr is projected on for the shares, and not for the counts.", "The d shell of Sr is wide enough to take in part of the neighbours' states, so its weight in the filled states can be too high.", "These states are calculated without spin–orbit coupling, which would split Ir 5d.", "The remaining notes are on the crystal's structure and ground state.", "In our tests on compounds of Rh, Ir, Pd, Pt or Au with oxygen or a halogen, the gap in r²SCAN was typically 30 to 50% narrower than HSE06's, which may itself be too wide.", "With spin–orbit coupling a gap in r²SCAN is usually too narrow, so it needn't be nearer the real one than the gap without."], "values": {"filled_shells": {"Ir 5d": {"electrons_per_atom": 7.0, "centre_eV": -3.14, "lower_mark_eV": -7.2, "upper_mark_eV": -0.3}, "Nb 4d": {"electrons_per_atom": 2.7, "centre_eV": -5.82, "lower_mark_eV": -7.7, "upper_mark_eV": -2.1}, "O 2p": {"electrons_per_atom": 5.1, "centre_eV": -4.72, "lower_mark_eV": -7.1, "upper_mark_eV": -2.4}}, "shares_within_0.3_eV_of_the_valence_band_top_percent": {"Ir 5d": 60, "O 2p": 38, "Sr 4d": 1, "the rest": 1}, "shares_within_0.3_eV_of_the_conduction_band_bottom_percent": {"Nb 4d": 47, "Ir 5d": 24, "O 2p": 15, "Sr 4d": 3, "the rest": 11}, "shares_of_the_highest_filled_state_percent": {"Ir 5d": 59, "O 2p": 39, "Sr 4d": 1, "the rest": 1}, "shares_of_the_lowest_empty_state_percent": {"Ir 5d": 56, "Nb 4d": 23, "O 2p": 5, "Sr 4d": 1, "the rest": 15}}, "structure": {"cell": {"a": 7.977}, "sites": [["Sr", "8c", 0.25, 0.25, 0.25], ["Ir", "4a", 0, 0, 0], ["Nb", "4b", 0.5, 0.5, 0.5], ["O", "24e", 0.2531, 0, 0]], "relaxed_in": "r²SCAN", "starting_structure": "a calculated one from the Open Quantum Materials Database"}, "ground_state": {"method": "r²SCAN", "program": "our DFT code", "energy_above_hull_meV_per_atom": 13, "magnetic_order": "none"}, "run_times": {"this_property": ["Our DFT code, r²SCAN single point with density of states, 2 runs (10 atoms, 6×6×6 k-mesh, 12×12×12 k-mesh for the density of states): 6 to 7 s each on 16 vCPUs (AMD EPYC).", "Of these, the runs added for the analysis of the shells (methods run: r²SCAN) used 1.9 vCPU-minutes.", "Of these, the runs added for the analysis of the band edges (methods run: r²SCAN) used 96 vCPU-seconds.", "A calculation may also rest on runs that weren't added for it."]}}